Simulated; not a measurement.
{"formula": "WMoSe4", "space_group": "Cmm2", "property": "band gap", "method": {"name": "HSE06, without phonons or spin–orbit coupling, but for the values that name the coupling", "program": "dft", "known_error": "In our tests on 150 semiconductors to which it gave 1 to 4 eV, HSE06 missed the measured gap by 0.3 eV on average, and was up to about 1 eV too narrow in ionic ones."}, "notes": ["HSE06's band edges were sought on its k-mesh, at points where the ground state's bands lie at or near their edges, and where its own levels pointed to a narrower gap. So a place that symmetry doesn't fix is usually taken from those bands, and is only rough.", "The change that spin–orbit coupling makes to the gap is from HSE06 made self-consistent with it.", "In our tests on 16 gaps under 4 eV, HSE06 with the coupling was 0.2 eV narrower than measured on average, and it can be 1 eV narrower in an ionic crystal.", "Coordinates of k are in the reciprocal axes of the conventional cell."], "caution": "The crystal's structure or ground state is in some doubt; see the notes after the results.", "structure": {"cell": {"a": 3.311, "b": 13.329, "c": 5.713}, "sites": [["W", "2a", 0, 0, 0], ["Mo", "2b", 0, 0.5, 0.4978], ["Se", "4e", 0, 0.1247, 0.3323], ["Se", "4e", 0, 0.3756, 0.8327]], "relaxed_in": "r²SCAN+rVV10", "starting_structure": "a calculated one from the Open Quantum Materials Database"}, "values": {"band_gap_eV": 1.5, "gap_type": "indirect", "valence_top_at": "zone-boundary point k = (0, 1, 0)", "conduction_bottom_at": "near k = (0.2, 0, 0.5)", "least_direct_gap_eV": 1.86, "least_direct_gap_at": "near k = (0.35, 0, 0)", "band_gap_with_spin_orbit_eV": 1.45, "least_direct_gap_with_spin_orbit_eV": 1.63}, "measured": ["Measured on Mo0.5W0.5Se2 (monolayer, P63/mmc): optical gap 1.65 eV (monolayer, 12 K, photoluminescence).", "Measured on Mo0.5W0.5Se2 (monolayer, P63/mmc): optical gap 1.57 eV (monolayer, 300 K, photoluminescence).", "Measured on MoWSe4 (alloy, P63/mmc): smallest direct gap 1.56 eV (optical absorption at room temperature)."], "ground_state": {"method": "r²SCAN+rVV10", "program": "dft", "energy_above_hull_meV_per_atom": 6, "band_gap_eV": 1.08, "band_gap_with_spin_orbit_eV": 1.04, "magnetic_order": "none"}, "notes_on_the_results": {"notes": ["The remaining notes are on the crystal's structure and ground state.", "Another structure of this formula, one from the Materials Project in space group P-6m2, lies 5 meV per atom below the crystal."]}, "run_times": {"this_property": ["HSE06 single point with band energies, 2 runs (6 atoms): 12 s (36 k-points, bands at 2 k-points) and 38 s (144 k-points, bands at 5 k-points) on 16 vCPUs (AMD EPYC).", "HSE06+SOC single point with band energies (6 atoms, 36 k-points, bands at 2 k-points): 61 s on 16 vCPUs (AMD EPYC).", "Together these used 30 vCPU-minutes."]}}